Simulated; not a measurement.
{"formula": "SrAu10Bi", "space_group": "Pmmm", "property": "relaxed structure and formation energy", "method": {"name": "r²SCAN", "program": "dft", "known_error": "On alloys and other crystals with few anions or none in our tests, it missed measured formation enthalpies by 0.05 eV per atom and volumes by 1.5% on average. Its competing phases and elements may have used any of our builds. Put on one zero, their energies agreed within 0.13 meV per atom in nine of ten, but about one magnetic run in fifty ended in another state."}, "notes": ["A learned potential took the relaxation's first steps, and DFT finished it. No distortion of lower symmetry was looked for, except any that an order of spins or orbitals brings, so the crystal may be unstable against one.", "The values with spin–orbit coupling rest on a further run, with no atom moved. All the others leave it out.", "The hull is built from a list of measured and predicted phases of these elements, in the same method. Most of those were relaxed by a learned potential and then loosely by DFT, which in a few left the potential's cell as it was.", "In our tests the cohesive energies of 22 transition metals missed by 0.4 eV per atom on average, and a compound carries its elements' errors in proportion.", "Without spin–orbit coupling, which lowers free atoms of Tl, Pb, Bi and Po, the cohesive energy is too high.", "The states at the Fermi level are averaged over about 0.1 eV.", "A label such as Au1 counts that element's sites, in the structure's order.", "The formation energy is relative to fcc Sr (ferromagnetic in r²SCAN, unlike the real metal; the moments lower that metal by about 8 meV per Sr atom), fcc Au and rhombohedral Bi.", "Our list of phases has no other structure of this formula, so none was compared."], "values": {"formation_energy_eV_per_atom": -0.214, "energy_above_hull_meV_per_atom": 30, "cohesive_energy_eV_per_atom": 3.41, "band_gap_eV": 0.0, "states_at_fermi_level_per_eV_per_atom": 0.32, "unenhanced_sommerfeld_coefficient_mJ_per_K2_per_mol_of_atoms": 0.76, "density_g_per_cm3": 14.9, "volume_Å3_per_atom": 21.05, "magnetic_order": "none", "formation_energy_with_spin_orbit_eV_per_atom": -0.219, "band_gap_with_spin_orbit_eV": 0.0, "states_at_fermi_level_with_spin_orbit_per_eV_per_atom": 0.42, "dimensions_of_bonding": 3, "is_polar": false, "nearest_neighbours_Å": {"Au–Au": 2.78, "Au–Bi": 3.17, "Sr–Au": 3.3}, "neighbours": {"Sr": "18 Au (6 at 3.30, 8 at 3.60 and 4 at 3.64 Å)", "Au1": "8 Au (4 at 2.78 and 4 at 2.84 Å) and 4 Bi at 3.64 Å [distorted icosahedron]", "Au2": "8 Au (4 at 2.79 and 4 at 2.86 Å) and 4 Sr at 3.64 Å [icosahedron]", "Au3": "9 Au at 2.78 to 3.24 Å, 2 Bi at 3.23 Å and 1 Sr at 3.30 Å", "Au4": "9 Au (6 at 2.79 to 2.86 and 3 at 3.24 to 3.40 Å), 1 Bi at 3.17 Å and 2 Sr at 3.30 Å", "Au5": "8 Au at 2.79 to 2.86 Å, 2 Sr at 3.60 Å and 2 Bi at 3.66 Å [distorted icosahedron]", "Bi": "18 Au (6 at 3.17 to 3.23 and 12 at 3.64 to 3.66 Å)"}, "lowest_mixture_of_other_formulas": [{"formula": "SrAu5", "space_group": "P6/mmm", "share_of_atoms": 0.5, "formation_energy_eV_per_atom": -0.482, "structure_is_from": "the Materials Project"}, {"formula": "Au", "share_of_atoms": 0.333}, {"formula": "AuBi", "space_group": "P6_3/mmc", "share_of_atoms": 0.167, "formation_energy_eV_per_atom": -0.012, "structure_is_from": "Alexandria"}], "energy_above_that_mixture_meV_per_atom": 30}, "structure": {"cell": {"a": 4.593, "b": 5.645, "c": 9.743}, "sites": [["Sr", "1a", 0, 0, 0], ["Au", "1d", 0.5, 0, 0.5], ["Au", "1f", 0.5, 0.5, 0], ["Au", "2q", 0, 0, 0.3388], ["Au", "2r", 0, 0.5, 0.1746], ["Au", "4v", 0.5, 0.2467, 0.2464], ["Bi", "1g", 0, 0.5, 0.5]], "relaxed_in": "r²SCAN", "before_relaxation": {"source": "a calculated one from the Alexandria database", "space_group": "Pmmm", "cell": {"a": 4.653, "b": 5.684, "c": 9.852}, "sites": [["Sr", "1a", 0, 0, 0], ["Au", "1d", 0.5, 0, 0.5], ["Au", "1f", 0.5, 0.5, 0], ["Au", "2q", 0, 0, 0.34], ["Au", "2r", 0, 0.5, 0.1721], ["Au", "4v", 0.5, 0.2478, 0.2479], ["Bi", "1g", 0, 0.5, 0.5]]}}, "notes_on_the_results": {"notes": ["The relaxed crystal is itself among the listed phases, one from Alexandria.", "No lower state came from starting with parallel or opposed spins."]}, "run_times": {"relaxation_and_ground_state": ["The learned potential PET-MAD, first guess at the structure, which DFT may not use (12 atoms): 14 s on 4 vCPUs (AMD EPYC).", "r²SCAN single point, 8 runs (12 atoms): from 15 s (140 k-points, light settings) to 40 s (140 k-points, spin-polarised, light settings) on 4 vCPUs, summing to 3.0 min.", "r²SCAN single point, 6 runs: from 12 s (12 atoms, 360 k-points) to 22 s (24 atoms, 64 k-points, spin-polarised, light settings) on 16 vCPUs (AMD EPYC), summing to 1.9 min.", "r²SCAN relaxation (12 atoms, 150 k-points, 5 steps): 11 s on 16 vCPUs (AMD EPYC).", "r²SCAN single point with band energies (12 atoms, 180 k-points, bands at 170 k-points): 20 s on 16 vCPUs (AMD EPYC).", "r²SCAN single point with density of states (12 atoms, 105 k-points, 840-point k-mesh for the density of states): 13 s on 16 vCPUs (Intel Xeon).", "r²SCAN+SOC single point with density of states (12 atoms, 105 k-points, 840-point k-mesh for the density of states): 57 s on 16 vCPUs (AMD EPYC).", "Together these used 71 vCPU-minutes."]}}